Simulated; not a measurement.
{"formula": "C10H13IO5S", "space_group": "P-1", "property": "electric field gradients and quadrupole couplings", "method": {"name": "r²SCAN+rVV10", "program": "dft", "known_error": "In our tests on 74 crystals, 83 quadrupole couplings of various elements lay typically 10% from the measured ones, and within 25% four times in five, though small ones can be far off."}, "notes": ["The gradients are for atoms at rest. Vzz is the tensor's principal value of largest size. A coupling is the size of eQVzz/h, for the isotope's tabulated quadrupole moment Q (Stone, IAEA, INDC(NDS)-0833, 2021). A site's number counts its element's sites in the structure's order.", "Spin–orbit coupling is left out, which can move the gradients at and beside I. In our tests it moved some heavy elements' by next to nothing, and Bi's in Bi₂Se₃ by over half.", "Our tests had no ²H. Where water or a CH₃, NH₃ or NH₄ group turns, a measured coupling is an average, and can be far smaller.", "The remaining notes are on the crystal's structure and ground state.", "In a crystal of molecules, the gap in r²SCAN+rVV10 was typically 35 to 45% narrower than by G₀W₀ in our tests."], "caution": "Some of these results are doubtful; see the notes after them.", "values": {"sites": {"C1": {"Vzz_1e21_V_per_m2": 1.77, "asymmetry": 0.72}, "C2": {"Vzz_1e21_V_per_m2": 3.14, "asymmetry": 0.21}, "C3": {"Vzz_1e21_V_per_m2": -2.41, "asymmetry": 0.59}, "C4": {"Vzz_1e21_V_per_m2": 3.31, "asymmetry": 1.0}, "C5": {"Vzz_1e21_V_per_m2": 3.47, "asymmetry": 0.21}, "C6": {"Vzz_1e21_V_per_m2": 2.23, "asymmetry": 0.11}, "C7": {"Vzz_1e21_V_per_m2": 5.35, "asymmetry": 0.05}, "C8": {"Vzz_1e21_V_per_m2": 3.49, "asymmetry": 0.11}, "C9": {"Vzz_1e21_V_per_m2": 3.55, "asymmetry": 0.13}, "C10": {"Vzz_1e21_V_per_m2": 2.4, "asymmetry": 0.26}, "H1": {"Vzz_1e21_V_per_m2": 2.85, "asymmetry": 0.03, "isotope": "2H", "quadrupole_coupling_size_MHz": 0.197, "highest_NQR_line_MHz": 0.149}, "H2": {"Vzz_1e21_V_per_m2": 2.67, "asymmetry": 0.03, "isotope": "2H", "quadrupole_coupling_size_MHz": 0.185, "highest_NQR_line_MHz": 0.14}, "H3": {"Vzz_1e21_V_per_m2": 2.73, "asymmetry": 0.1, "isotope": "2H", "quadrupole_coupling_size_MHz": 0.189, "highest_NQR_line_MHz": 0.146}, "H4": {"Vzz_1e21_V_per_m2": 2.78, "asymmetry": 0.04, "isotope": "2H", "quadrupole_coupling_size_MHz": 0.192, "highest_NQR_line_MHz": 0.146}, "H5": {"Vzz_1e21_V_per_m2": 2.7, "asymmetry": 0.03, "isotope": "2H", "quadrupole_coupling_size_MHz": 0.186, "highest_NQR_line_MHz": 0.141}, "H6": {"Vzz_1e21_V_per_m2": 2.85, "asymmetry": 0.04, "isotope": "2H", "quadrupole_coupling_size_MHz": 0.197, "highest_NQR_line_MHz": 0.15}, "H7": {"Vzz_1e21_V_per_m2": 2.65, "asymmetry": 0.03, "isotope": "2H", "quadrupole_coupling_size_MHz": 0.183, "highest_NQR_line_MHz": 0.139}, "H8": {"Vzz_1e21_V_per_m2": 2.76, "asymmetry": 0.1, "isotope": "2H", "quadrupole_coupling_size_MHz": 0.191, "highest_NQR_line_MHz": 0.148}, "H9": {"Vzz_1e21_V_per_m2": 2.6, "asymmetry": 0.1, "isotope": "2H", "quadrupole_coupling_size_MHz": 0.18, "highest_NQR_line_MHz": 0.139}, "H10": {"Vzz_1e21_V_per_m2": 2.85, "asymmetry": 0.04, "isotope": "2H", "quadrupole_coupling_size_MHz": 0.197, "highest_NQR_line_MHz": 0.149}, "H11": {"Vzz_1e21_V_per_m2": 2.57, "asymmetry": 0.04, "isotope": "2H", "quadrupole_coupling_size_MHz": 0.178, "highest_NQR_line_MHz": 0.135}, "H12": {"Vzz_1e21_V_per_m2": 2.8, "asymmetry": 0.03, "isotope": "2H", "quadrupole_coupling_size_MHz": 0.193, "highest_NQR_line_MHz": 0.147}, "H13": {"Vzz_1e21_V_per_m2": 2.85, "asymmetry": 0.05, "isotope": "2H", "quadrupole_coupling_size_MHz": 0.197, "highest_NQR_line_MHz": 0.15}, "O1": {"Vzz_1e21_V_per_m2": 15.4, "asymmetry": 0.34, "isotope": "17O", "quadrupole_coupling_size_MHz": 9.53, "highest_NQR_line_MHz": 2.79}, "O2": {"Vzz_1e21_V_per_m2": 16.4, "asymmetry": 0.2, "isotope": "17O", "quadrupole_coupling_size_MHz": 10.2, "highest_NQR_line_MHz": 3.03}, "O3": {"Vzz_1e21_V_per_m2": -12.9, "asymmetry": 0.2, "isotope": "17O", "quadrupole_coupling_size_MHz": 7.96, "highest_NQR_line_MHz": 2.37}, "O4": {"Vzz_1e21_V_per_m2": 15.6, "asymmetry": 0.1, "isotope": "17O", "quadrupole_coupling_size_MHz": 9.66, "highest_NQR_line_MHz": 2.89}, "O5": {"Vzz_1e21_V_per_m2": 16.2, "asymmetry": 0.17, "isotope": "17O", "quadrupole_coupling_size_MHz": 10.0, "highest_NQR_line_MHz": 2.99}, "S": {"Vzz_1e21_V_per_m2": -19.8, "asymmetry": 0.35, "isotope": "33S", "quadrupole_coupling_size_MHz": 33.2, "highest_NQR_line_MHz": 17.0}, "I": {"Vzz_1e21_V_per_m2": -54.9, "asymmetry": 0.11, "Vzz_axis": "at 60° to its shortest bond (to O)", "isotope": "127I", "quadrupole_coupling_size_MHz": 913, "highest_NQR_line_MHz": 273}}}, "structure": {"cell": {"a": 7.89, "b": 8.819, "c": 9.995, "alpha": 81.13, "beta": 75.79, "gamma": 67.46}, "sites": [["C", "2i", -0.0002, 0.1841, 0.3956], ["C", "2i", 0.0436, 0.9471, 0.7825], ["C", "2i", 0.0666, 0.108, 0.2707], ["C", "2i", 0.1255, 0.2376, 0.4479], ["C", "2i", 0.1812, 0.7981, 0.5312], ["C", "2i", 0.1716, 0.6735, 0.0847], ["C", "2i", 0.1676, 0.3669, 0.6192], ["C", "2i", 0.2234, 0.93, 0.7077], ["C", "2i", 0.2916, 0.8564, 0.5823], ["C", "2i", 0.3044, 0.5037, 0.8538], ["H", "2i", 0.0101, -0.0027, 0.1191], ["H", "2i", 0.0347, 0.7174, 0.0561], ["H", "2i", 0.0748, 0.4471, 0.7001], ["H", "2i", 0.157, 0.6722, 0.1962], ["H", "2i", 0.1608, 0.5642, 0.8386], ["H", "2i", 0.2339, 0.7441, 0.4321], ["H", "2i", 0.2535, 0.7492, 0.0326], ["H", "2i", 0.2401, 0.4324, 0.5392], ["H", "2i", 0.2695, 0.2589, 0.6619], ["H", "2i", 0.3081, 0.9767, 0.7482], ["H", "2i", 0.3738, 0.3833, 0.8106], ["H", "2i", 0.3871, 0.5815, 0.8126], ["H", "2i", 0.4298, 0.8458, 0.5233], ["O", "2i", 0.0461, 0.318, 0.5623], ["O", "2i", 0.1594, 0.377, 0.092], ["O", "2i", 0.2893, 0.2108, 0.3904], ["O", "2i", 0.3128, 0.999, 0.0081], ["O", "2i", 0.4496, 0.8641, 0.2516], ["S", "2i", 0.2956, 0.4665, 0.0359], ["I", "2i", 0.3504, 0.06, 0.1611]], "relaxed_in": "r²SCAN+rVV10", "starting_structure": "a measured one from the Crystallography Open Database"}, "ground_state": {"method": "r²SCAN+rVV10", "program": "dft", "energy_above_hull_meV_per_atom": 353, "magnetic_order": "none"}, "notes_on_the_results": {"notes": ["By Löwdin's projections, I's p orbital along the axis of Vzz holds 1.26 electrons, and the two across it 0.91 each on average. These counts move charge from anions to cations, so they compare only between sites with like neighbours, and to about 0.03 electron. In our tests such counts followed large changes of a gradient, but not always those of about 10%.", "Where the asymmetry is near 1, Vzz's sign and axis say little.", "The remaining notes are on the crystal's structure and ground state.", "Its volume ends 5% smaller than in the measured structure from which it began. The calculation leaves out thermal and zero-point expansion."]}, "run_times": {"this_property": ["r²SCAN+rVV10 single point with electric field gradients (60 atoms, 75 k-points): 39 s on 16 vCPUs (Intel Xeon).", "r²SCAN+rVV10 single point (60 atoms, 75 k-points): 64 s on 16 vCPUs (Intel Xeon).", "Together these used 27 vCPU-minutes."]}}